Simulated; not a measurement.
{"formula": "PuMoF6", "space_group": "C2/m", "property": "magnetic ground state among collinear orders", "method": {"name": "r²SCAN+U (U = 1 eV on Pu and 2.7 eV on Mo)", "program": "dft", "known_error": "Our tests don't give its error for the magnetic order of a compound of Np or Pu, and it can choose the wrong order, or give one to a crystal that really has none."}, "notes": ["The moments are spins alone, and a site's is that within a sphere whose radius is about 0.4 of its atom's shortest bond. That holds only a third to three quarters of a 4d or 5d ion's spin.", "The values with spin–orbit coupling rest on a further run, with no atom moved and the spins started along c. All the others leave it out. A small change in an actinide's spin doesn't show that the coupling matters little.", "The moments on plutonium are the spins alone, without the orbital moment, which opposes the spin and is usually as large or larger. The real moments on plutonium, and their order, may be quite different, or they may vanish. With five 5f electrons plutonium's real moment is about 1 μB at most, and with six it is zero, so a larger spin here doesn't mean a larger real moment.", "The gap in r²SCAN+U may be too narrow, but a U on Mo or W can also open a gap in a crystal that is really a metal."], "caution": "Some of these results are doubtful; see the notes after them.", "structure": {"cell": {"a": 6.647, "b": 6.211, "c": 5.71, "beta": 109.08}, "sites": [["Pu", "2a", 0, 0, 0], ["Mo", "2d", 0, 0.5, 0.5], ["F", "4i", 0.1809, 0, 0.4376], ["F", "8j", 0.1073, 0.2949, 0.8032]], "relaxed_in": "r²SCAN+U (U = 1 eV on Pu and 2.7 eV on Mo)", "starting_structure": "a calculated one from the Alexandria database"}, "values": {"magnetic_order": "ferromagnetic", "kind_of_order_is_decided_in_this_method": true, "net_moment_μB_per_formula_unit": 8.0, "magnetisation_T": 0.84, "site_moments_μB": {"Pu": 4.5, "Mo": 1.71}, "with_spin_orbit": {"sizes_of_spin_moments_μB": {"Pu": 4.35, "Mo": 1.7}, "net_spin_moment_μB_per_formula_unit": 7.86}, "without_it_on_the_same_k_points": {"sizes_of_spin_moments_μB": {"Pu": 4.5, "Mo": 1.71}, "net_spin_moment_μB_per_formula_unit": 8.0}, "list_of_orders": [{"order": "parallel spins", "energy_meV_per_magnetic_atom": 0}, {"order": "spins opposed in none of the Mo–Pu pairs at 3.60 Å, half at 4.22 Å and none at 5.04 Å", "energy_meV_per_magnetic_atom": 1.9}, {"order": "spins opposed in none of the Mo–Pu pairs at 3.60 Å, half at 4.22 Å and all at 5.04 Å", "energy_meV_per_magnetic_atom": 1.9}, {"order": "spins opposed in half of the Mo–Pu pairs at 3.60 Å, none at 4.22 Å and half at 5.04 Å", "energy_meV_per_magnetic_atom": 2.2}, {"order": "spins opposed in none of the Mo–Pu pairs at 3.60 Å, all at 4.22 Å and none at 5.04 Å", "energy_meV_per_magnetic_atom": 3.7}, {"order": "Mo opposed to Pu (spins opposed in all of the Mo–Pu pairs at 3.60 Å, all at 4.22 Å and all at 5.04 Å)", "energy_meV_per_magnetic_atom": 7.6}]}, "ground_state": {"method": "r²SCAN+U", "program": "dft", "energy_above_hull_meV_per_atom": 95}, "notes_on_the_results": {"notes": ["By their coarse meshes of k-points, the list's energies can be several meV off.", "Started from a learned potential's guess instead, DFT relaxes the crystal into another form, with space group P-1 and 16.48 Å³ per atom, which is 3 meV per atom lower. That form is ferromagnetic, with moments of up to 4.41 μB within atomic spheres.", "The pairs that F bridges at over 140° are Mo–F–Pu at 4.22 Å (142°).", "This is the lowest state found from 11 collinear starts. The list's distances and energies, per Pu or Mo atom, are from rougher runs with fewer k-points, on the structure relaxed from parallel spins. With the full k-points, and relaxed only where that promised a gain, the best other state (spins opposed in none of the pairs at 3.60 Å, half at 4.22 Å and all at 5.04 Å) lies 1.9 meV per Pu or Mo atom higher. The list leaves out further states, from +3.8 up.", "The electrons with a U may settle in several states, and this is the lowest that a search found in this cell."]}}